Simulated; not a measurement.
{"formula": "NbW3(PO4)6", "space_group": "P1", "property": "band gap and magnetic moments under pressure", "method": {"name": "r²SCAN+U (U = 3 eV on W), from cells of slightly less and more volume with the shape and atoms relaxed, at 0 K", "program": "dft", "known_error": "In our tests of r²SCAN on nine mostly stiff crystals without moments, the gap's dE/d ln V was on average 1.0 eV from the measured one and its dE/dP 7 meV per GPa, though a soft crystal's error per GPa can be many times that, and those tests say nothing of a magnet's slopes."}, "notes": ["The slopes leave out spin–orbit coupling, which can change them.", "The remaining notes are on the crystal's structure and ground state.", "The gap in r²SCAN+U may be too narrow, but a U on Mo or W can also open a gap in a crystal that is really a metal.", "The magnetic orders were compared without spin–orbit coupling, which is strong on W, and can change which is lowest.", "r²SCAN+U can choose the wrong magnetic order, or give one to a crystal that really has none.", "With a U, an order of the d orbitals can distort a crystal far more than it really does."], "caution": "Some of these results are doubtful; see the notes after them.", "structure": {"cell": {"a": 8.638, "b": 8.665, "c": 8.871, "alpha": 61.23, "beta": 61.58, "gamma": 60.24}, "sites": [["Nb", "1a", 0, 0, 0], ["W", "1a", 0.217, 0.2113, 0.3554], ["W", "1a", 0.4962, 0.5032, 0.5039], ["W", "1a", 0.7149, 0.7174, 0.8554], ["P", "1a", 0.1135, 0.8222, 0.6744], ["P", "1a", 0.3267, 0.6042, 0.1749], ["P", "1a", 0.3858, 0.1153, 0.6804], ["P", "1a", 0.6035, 0.8959, 0.1774], ["P", "1a", 0.8252, 0.3881, 0.6757], ["P", "1a", 0.889, 0.3273, 0.1797], ["O", "1a", 0.0755, 0.2609, 0.2162], ["O", "1a", 0.1034, 0.8549, 0.8363], ["O", "1a", 0.1636, 0.7939, 0.1456], ["O", "1a", 0.1813, 0.969, 0.4976], ["O", "1a", 0.2053, 0.1039, 0.8413], ["O", "1a", 0.2616, 0.4527, 0.2098], ["O", "1a", 0.2676, 0.6299, 0.6666], ["O", "1a", 0.3408, 0.1718, 0.5068], ["O", "1a", 0.3597, 0.5692, 0.3492], ["O", "1a", 0.4236, 0.2792, 0.6612], ["O", "1a", 0.4575, 0.0854, 0.2048], ["O", "1a", 0.5024, 0.6018, 0.0176], ["O", "1a", 0.5463, 0.9342, 0.694], ["O", "1a", 0.5679, 0.7326, 0.3509], ["O", "1a", 0.5964, 0.8851, 0.0176], ["O", "1a", 0.6373, 0.4357, 0.6504], ["O", "1a", 0.7262, 0.3501, 0.3527], ["O", "1a", 0.7955, 0.9, 0.1439], ["O", "1a", 0.8257, 0.5498, 0.694], ["O", "1a", 0.8459, 0.2092, 0.8409], ["O", "1a", 0.8813, 0.5017, 0.0197], ["O", "1a", 0.9024, 0.1618, 0.1447], ["O", "1a", 0.9288, 0.8327, 0.69], ["O", "1a", 0.9776, 0.3465, 0.5046]], "relaxed_in": "r²SCAN+U (U = 3 eV on W)", "starting_structure": "a calculated one from the Materials Project"}, "values": {"gap_slope_with_pressure_meV_per_GPa": 23.2, "gap_slope_with_log_volume_eV": -1.52, "least_direct_gap_slope_with_log_volume_eV": -1.42, "log_moment_slope_with_log_volume": 0.08, "hydrostatic_bulk_modulus_GPa": 65.3}, "ground_state": {"method": "r²SCAN+U", "program": "dft", "energy_above_hull_meV_per_atom": 15, "band_gap_eV": 0.66, "band_gap_with_spin_orbit_eV": 0.49, "magnetic_order": "ferromagnetic"}, "notes_on_the_results": {"notes": ["With 2% less and more volume (steps of 0.02 in ln V), and the shape and atoms relaxed, in the same magnetic order, the pressure changes by +1.26 and −1.35 GPa, which is a bulk modulus of 65.3 GPa. Each 1% of volume changes a by 0.22%, b by 0.24% and c by 0.45%, and the angles too.", "The r²SCAN+U gap changes by +31 meV when squeezed and by −30 meV when stretched, so dE/d ln V is −1.52 eV and dE/dP is 23.2 meV per GPa.", "The least direct gap changes by +25 meV when squeezed and by −32 meV when stretched, so its dE/d ln V is −1.42 eV and its dE/dP is 21.7 meV per GPa.", "The integral of the spin density's size, which is 0.16 μB per atom, changes by −0.13% when squeezed and by +0.19% when stretched, so d ln m/d ln V is 0.08. The net moment doesn't change.", "Its elastic constants didn't settle whether the structure is mechanically stable, and these results are for it with its symmetry kept.", "The remaining notes are on the crystal's structure and ground state.", "The crystal's relaxation began in space group R3 with 34 atoms in the primitive cell, and didn't keep that symmetry.", "Started from a learned potential's guess instead, DFT relaxes the crystal into another form, with space group P1 and 14.17 Å³ per atom, which is 15 meV per atom lower.", "The crystal lies 15 meV per atom above another structure of this formula, one from the Materials Project in space group P1 too but with its atoms arranged differently."]}, "run_times": {"this_property": ["r²SCAN+U relaxation in a fixed cell, 11 runs (68 atoms, 60 k-points, spin-polarised): from 12 min (6 steps) to 25 min (12 steps) on 16 vCPUs (AMD EPYC), summing to 3.6 h.", "r²SCAN+U single point, 3 runs (34 atoms, spin-polarised): from 79 s to 1.9 min (both of those: 108 k-points) on 16 vCPUs (AMD EPYC), summing to 5.0 min.", "r²SCAN+U single point with band energies, 3 runs (34 atoms, spin-polarised): from 2.1 min to 2.4 min (both of those: 108 k-points, bands at 50 k-points) on 16 vCPUs (AMD EPYC), summing to 6.7 min.", "Together these used 61 vCPU-hours."]}}